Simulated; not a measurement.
{"formula": "La2IrAu", "space_group": "R-3m", "property": "Bader charges", "method": {"name": "r²SCAN, with Bader's analysis of the density", "program": "our DFT code", "known_error": "In our tests on over 100 crystals, our DFT code's and VASP's mean charges of an element differed by 0.01 e in the median, and by about 0.3 e at most, in perchlorates, where our DFT code's match a calculation with all the electrons."}, "notes": ["A Bader charge is not an oxidation state: in a salt it's usually smaller, and in an alloy it also counts how the atoms share the space.", "Our own script averages the atoms' charges, and gives any maximum of the density on a bond between two like atoms of a non-metal or metalloid to those atoms.", "Electrons between the atoms, as in an electride, count as an atom's unless the density has a maximum there.", "The values leave out spin–orbit coupling."], "values": {"mean_charges_e": {"La": 1.48, "Ir": -1.79, "Au": -1.16}, "mean_basin_volumes_Å3": {"La": 22.5, "Ir": 32.0, "Au": 34.9}}, "structure": {"cell": {"a": 4.24, "c": 21.576}, "sites": [["La", "6c", 0, 0, 0.261], ["Ir", "3a", 0, 0, 0], ["Au", "3b", 0, 0, 0.5]], "relaxed_in": "r²SCAN", "starting_structure": "a calculated one from the Alexandria database"}, "ground_state": {"method": "r²SCAN", "program": "our DFT code", "energy_above_hull_meV_per_atom": 39, "magnetic_order": "none"}, "notes_on_the_results": {"notes": ["The remaining notes are on the crystal's structure and ground state.", "The crystal lies 39 meV per atom above another structure of this formula, one from our own calculations in space group C2/m."]}, "run_times": {"this_property": ["Our DFT code, r²SCAN single point with Bader charges (4 atoms, 2,048 k-points): 24 s on 4 vCPUs (AMD EPYC)."]}}